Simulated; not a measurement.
{"formula": "PuIBrCl", "space_group": "Imm2", "property": "effective masses", "method": {"name": "r²SCAN+rVV10 without spin–orbit coupling or phonons, as the bare bands' conductivity masses, averaged over each edge's carriers at 300 K", "program": "The DFT code and BoltzTraP2 26.3.1"}, "notes": ["The layers lie in the ab plane.", "A carrier's mass is the harmonic mean over directions.", "The distance to the next band is the least at one k-point, among the states within 0.1 eV of the edge.", "A density-of-states mass is that of one band with both spins which would hold as many carriers.", "The moments are held in their order, which a real crystal may have lost at 300 K. Another order, even of nearly the same energy, can halve or double a heavy mass.", "Values are capped at 50 mₑ. A heavier mass is only rough, and the interpolation's noise can make it far too light.", "In reality an actinide's 5f bands are much changed by spin–orbit coupling and by correlation, which are left out, so the figures for any edge that is made of them are only a rough guide.", "Coordinates of k are in the reciprocal axes of the conventional cell.", "The remaining notes are on the crystal's structure and ground state.", "A partly filled 5f shell has several states in r²SCAN, and a calculation can end in one that is up to 0.1 eV per atom above the lowest, with another gap and another ranking of the magnetic orders.", "r²SCAN puts the filled 5f levels of plutonium too high and the empty ones too low, so the real gap may be much wider than r²SCAN's, as it was by 1.5 to 2 eV in our tests of three dioxides.", "r²SCAN+rVV10 can choose the wrong magnetic order, or give one to a crystal that really has none."], "caution": "Some of these results are doubtful; see the notes after them.", "structure": {"cell": {"a": 4.376, "b": 5.452, "c": 12.308}, "sites": [["Pu", "2a", 0, 0, 0], ["I", "2b", 0, 0.5, 0.3218], ["Br", "2b", 0, 0.5, 0.6512], ["Cl", "2b", 0, 0.5, -0.0052]], "relaxed_in": "r²SCAN+rVV10", "starting_structure": "a calculated one from the Alexandria database"}, "values": {"electron_mass_mₑ": 6.2, "electron_masses_by_direction_mₑ": {"along b": 2.8, "along a": 7.9, "along c": "over 50"}, "electron_mass_within_layers_mₑ": 4.2, "electron_density_of_states_mass_mₑ": 9.0, "effective_density_of_conduction_states_at_300_K_per_cm3": 6.7e+20, "conduction_bottom_at": "near k = (0.42, 0.51, 0.05)", "distance_to_the_next_conduction_band_of_its_spin_eV": 0.01, "distance_to_the_conduction_bottom_of_the_other_spin_eV": 1.67, "hole_mass_mₑ": 10, "hole_masses_by_direction_mₑ": {"along b": 4.0, "along a": 27, "along c": "over 50"}, "hole_mass_within_layers_mₑ": 7.0, "hole_density_of_states_mass_mₑ": 7.1, "effective_density_of_valence_states_at_300_K_per_cm3": 4.7e+20, "valence_top_at": "zone-boundary point k = (0, 0, 1)", "distance_to_the_next_valence_band_of_its_spin_eV": 0.09, "distance_to_the_valence_top_of_the_other_spin_eV": 1.32}, "ground_state": {"method": "r²SCAN+rVV10", "program": "dft", "energy_above_hull_meV_per_atom": 64, "magnetic_order": "ferromagnetic", "kind_of_order_is_decided_in_this_method": false}, "notes_on_the_results": {"notes": ["Electrons, whose edge lies at a point near k = (0.42, 0.51, 0.05): 2.84 mₑ along b, 7.93 along a and 400 along c, with a harmonic mean of 6.23. Within the layers the mass runs from 2.84 mₑ along b to 7.93 along a, with a harmonic mean of 4.18. Their density-of-states mass, that of one band with both spins which would hold as many carriers as all their valleys do, is 8.95 mₑ. At the edge's own wavevector, the next band of its spin lies 0.08 eV higher. Among the states within 0.1 eV of the edge, that vertical distance falls to about 0.01 eV. The other spin's edge lies about 1.67 eV higher.", "Holes, whose edge lies at the zone-boundary point k = (0, 0, 1): 4.02 mₑ along b, 26.9 along a and 240 along c, with a harmonic mean of 10.3. Within the layers the mass runs from 4.02 mₑ along b to 26.9 along a, with a harmonic mean of 6.99. Their density-of-states mass, that of one band with both spins which would hold as many carriers as all their valleys do, is 7.10 mₑ. At the edge's own wavevector, the next band of its spin lies 0.13 eV lower. Among the states within 0.1 eV of the edge, that vertical distance falls to about 0.09 eV. The other spin's edge lies about 1.32 eV lower.", "HSE06 puts the conduction bottom near k = (0.33, 0.5, 0), so the electrons' masses may differ from these.", "HSE06 puts the valence top at Γ, so the holes' masses may differ from these.", "The gap of these bands, 0.78 eV, is well under HSE06's, 2.70, so their edges may be other states than the real ones, or have other shapes.", "The remaining notes are on the crystal's structure and ground state.", "The ground state's moments on plutonium are the spins alone, without the orbital moments that spin–orbit coupling brings. The real moments on plutonium, and their order, may be quite different, or they may vanish.", "The magnetic order is undecided, since the lowest states are too close to rank with confidence."], "on_the_method": {"known_error": "We have no test on magnets or on bands as narrow as its electrons' and holes', whose masses depend strongly on the functional, and whose real carriers often hop as small polarons."}}, "run_times": {"this_property": ["r²SCAN+rVV10 single point with band energies, 5 runs (4 atoms, 432 k-points, spin-polarised): from 47 s (bands at 77 k-points) to 72 s (bands at 320 k-points) on 16 vCPUs (Intel Xeon), summing to 4.8 min.", "r²SCAN+rVV10 single point with band energies (4 atoms, 432 k-points, bands at 1 k-point, spin-polarised): 2.5 min on 4 vCPUs (Intel Xeon).", "BoltzTraP2, band interpolation and Boltzmann transport (4 atoms, 6 bands, 415 irreducible k-points): 8 s on 4 vCPUs (AMD EPYC).", "Together these used 87 vCPU-minutes."]}}